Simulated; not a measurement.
{"formula": "PbBiO2Cl", "space_group": "Cmcm", "property": "relaxed structure and ground state", "method": {"name": "vdW-DF2", "program": "VASP 6.6.1", "in_general": "The crystal is relaxed with density functional theory in VASP, a plane-wave PAW code, using vdW-DF2, a nonlocal van der Waals functional, with spin. DFT starts from a learned potential's guess (PET-MAD or PET-OMat) where that lies near the starting structure, and from the starting structure too where the guess goes far. A few collinear magnetic orders are tried wherever a moment survives, and the relaxation keeps the starting symmetry unless such an order lowers it. All this is at 0 K, for perfectly ordered crystals, without zero-point energy, spin–orbit coupling or a Hubbard U. VASP gives the energies, forces and stresses, and our own optimiser moves the atoms and the cell, with the stress corrected for the finite cutoff.", "caveats": ["Spin–orbit coupling, which is left out, may narrow this gap. In our tests on 266 insulators with bismuth, pooled over methods from PBE and r²SCAN to hybrids and G₀W₀, it took 0.45 eV off the gap in the median, and up to 1.7."]}, "structure": {"cell": {"a": 5.829, "b": 13.02, "c": 5.771}, "sites": [["Pb", "4c", 0, 0.1054, 0.25], ["Bi", "4c", 0, 0.4136, 0.25], ["O", "8e", 0.2631, 0, 0], ["Cl", "4c", 0, 0.7553, 0.25]], "relaxed_in": "vdW-DF2", "starting_structure": "a measured one from the Crystallography Open Database", "before_relaxation": {"space_group": "Cmcm", "cell": {"a": 5.627, "b": 12.425, "c": 5.575}, "sites": [["Pb", "4c", 0, 0.115, 0.25], ["Bi", "4c", 0, 0.41, 0.25], ["O", "8e", 0.25, 0, 0], ["Cl", "4c", 0, 0.75, 0.25]]}}, "values": {"volume_Å3_per_atom": 21.9, "density_g_per_cm3": 7.33, "formation_energy_eV_per_atom": -1.51, "band_gap_eV": 2.15, "least_direct_gap_eV": 2.18, "magnetic_order": "none"}, "measured": ["Measured at an unlisted temperature: a = 5.627 Å, b = 12.425 Å and c = 5.575 Å (Arkiv for Mineralogi och Geologi 2, 565, 1960; COD 9012425). The relaxed volume is 12.4% larger. In the measured cell, the relaxed fractional coordinates put every atom within 0.12 Å of its measured place."], "notes_on_the_results": {"notes": ["Relaxed PbBiO₂Cl: space group Cmcm, 10 atoms in the primitive cell, 21.90 Å³ per atom, 7.33 g/cm³", "Neighbours: Pb has 4 O at 2.51 Å and 4 Cl (2 at 3.41 and 2 at 3.51 Å). Bi has 4 O at 2.29 Å [BiO₄, all to one side, with angles of 74, 78 and 121°]. O has 2 Bi at 2.29 Å and 2 Pb at 2.51 Å. Cl has 4 Pb (2 at 3.41 and 2 at 3.51 Å). The shortest Bi–Bi distance is 3.66 Å, Pb–Bi 3.84 Å and Pb–Pb 3.98 Å.", "Formation energy: −1.510 eV per atom, from fcc Pb (space group Fm-3m), rhombohedral Bi (space group R-3m), O₂ molecules and Cl₂ molecules.", "Magnetism: no moments survive from a start with parallel spins.", "Band gap (vdW-DF2): 2.15 eV, indirect, from a point near k = (0.39, 1, 0.39) to Γ. The least direct gap is 2.18 eV, at Γ. Spin–orbit coupling, which is left out, may narrow this gap. In our tests on 266 insulators with bismuth, pooled over methods from PBE and r²SCAN to hybrids and G₀W₀, it took 0.45 eV off the gap in the median, and up to 1.7. Here k is in the reciprocal axes of the conventional cell."]}, "run_times": {"this_calculation": ["VASP, vdW-DF2 single point (10 atoms, 36 k-points, spin-polarised, light settings): 61 s on 16 vCPUs (Intel Xeon).", "The learned potential PET-OMat, finite-difference Hessian to precondition DFT's relaxation, 2 runs (10 atoms): 10 to 11 s each on 4 vCPUs (AMD EPYC).", "VASP, vdW-DF2 relaxation, 2 runs (10 atoms): 4.1 min (96 k-points, 3 steps) and 6.8 min (36 k-points, 5 steps) on 16 vCPUs (AMD EPYC).", "VASP, vdW-DF2 single point with band energies (10 atoms, 48 k-points, bands at 96 k-points): 3.5 min on 16 vCPUs (Intel Xeon).", "Together these used 4.2 vCPU-hours."]}}